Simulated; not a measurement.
{"series": "Core levels after adsorption of aniline on monoclinic HfO₂(-111)", "what_changes": "how the surface is ended", "about": "These values are gathered from the members' own records, and the series may have further members that aren't given here. A pair of members is compared in the methods that have both. The methods disagree on it if two put it in opposite orders, each by more than any stated margin, and it's otherwise too close to tell if one is within that margin. Signs are counted likewise. A percentage is null where the mean size is within the margin. Agreement between methods doesn't show that they're right.", "quantities": [{"quantity": "N 1s binding energy from the clean face's vacuum level, in eV", "methods_and_checks": ["Plane-wave PAW DFT in VASP 6.6.1, as the difference of total energies with and without a core hole, corrected on a surface for the hole's periodic images. Each functional takes the same structure, which r²SCAN+rVV10 in our DFT code relaxed, mostly from a learned potential's proposal. Each element's binding energies are tied to one measured line, so the functionals' agreement on their size shows little, and it's their changes between members that test them. The runs have a frozen core, and on our test molecules r²SCAN's 2p shifts of Al, Si, P and S were on average 6 to 7% larger than all-electron PySCF's, by up to 0.6 eV, and some metals' were off by as large a share or more. A small shift whose initial- and final-state parts nearly cancel can be off by a larger one. A member with unlike atoms of an element gives the sort that its note names. Unless the quantity names an element, that atom can be of another element from one member to the next, as the one that binds comes first. Outside metals each face has its own zero, its vacuum level, so a change of binding energy between faces includes that of their potentials, and spectra wouldn't show it as it stands. Members can differ in their site and coverage, and their own records have the known errors."], "members": [{"member": "bare monoclinic HfO₂(-111)", "note": "1s of N in aniline, bonded to 2 H and C, and to Hf of the surface; its sort is unchecked against measurements", "r²SCAN": 405.42, "HSE06": 405.47, "PBEsol": 405.4}, {"member": "fluorinated monoclinic HfO₂(-111), with 18.3 F per nm²", "note": "1s of N in aniline, bonded to 2 H and C, and to Hf of the surface; its sort is unchecked against measurements", "r²SCAN": 406.84, "HSE06": 406.99, "PBEsol": 406.73}, {"member": "hydroxylated monoclinic HfO₂(-111), with 2.3 terminal OH and 2.3 bridging OH per nm²", "note": "1s of N in aniline, bonded to 2 H and C, and to Hf of the surface; its sort is unchecked against measurements", "r²SCAN": 404.83, "HSE06": 404.88, "PBEsol": 404.79}, {"member": "hydroxylated monoclinic HfO₂(-111), with 2.3 terminal OH, 2.3 bridging OH and 2.3 H₂O per nm²", "note": "1s of N in aniline, bonded to 2 H and C, and to Hf of the surface; its sort is unchecked against measurements", "r²SCAN": 405.0, "HSE06": 405.07, "PBEsol": 404.97}], "agreement": {"margin": 0.1, "all methods": {"on_each_member's_sign": {"agree": 4, "disagree": 0}, "on_each_pair's_order": {"agree": 6, "disagree": 0}}, "HSE06 against r²SCAN": {"on_each_member's_sign": {"agree": 4, "disagree": 0}, "on_each_pair's_order": {"agree": 6, "disagree": 0}, "mean_difference": 0.08, "mean_absolute_difference_as_percent_of_the_mean_size": 0.0, "mean_absolute_difference_in_changes_between_members_as_percent_of_their_mean_size": 5.0}, "PBEsol against r²SCAN": {"on_each_member's_sign": {"agree": 4, "disagree": 0}, "on_each_pair's_order": {"agree": 6, "disagree": 0}, "mean_difference": -0.05, "mean_absolute_difference_as_percent_of_the_mean_size": 0.0, "mean_absolute_difference_in_changes_between_members_as_percent_of_their_mean_size": 4.3}}}, {"quantity": "shift from free aniline's N bonded to 2 H and C, in eV", "methods_and_checks": ["Plane-wave PAW DFT in VASP 6.6.1, as the difference of total energies with and without a core hole, corrected on a surface for the hole's periodic images. Each functional takes the same structure, which r²SCAN+rVV10 in our DFT code relaxed, mostly from a learned potential's proposal. Each element's binding energies are tied to one measured line, so the functionals' agreement on their size shows little, and it's their changes between members that test them. The runs have a frozen core, and on our test molecules r²SCAN's 2p shifts of Al, Si, P and S were on average 6 to 7% larger than all-electron PySCF's, by up to 0.6 eV, and some metals' were off by as large a share or more. A small shift whose initial- and final-state parts nearly cancel can be off by a larger one. A member with unlike atoms of an element gives the sort that its note names. Unless the quantity names an element, that atom can be of another element from one member to the next, as the one that binds comes first. Outside metals each face has its own zero, its vacuum level, so a change of binding energy between faces includes that of their potentials, and spectra wouldn't show it as it stands. Members can differ in their site and coverage, and their own records have the known errors."], "members": [{"member": "bare monoclinic HfO₂(-111)", "note": "1s of N in aniline, bonded to 2 H and C, and to Hf of the surface; counted from free aniline's N bonded to 2 H and C; its sort is unchecked against measurements", "r²SCAN": 0.14, "HSE06": 0.19, "PBEsol": 0.09}, {"member": "fluorinated monoclinic HfO₂(-111), with 18.3 F per nm²", "note": "1s of N in aniline, bonded to 2 H and C, and to Hf of the surface; counted from free aniline's N bonded to 2 H and C; its sort is unchecked against measurements", "r²SCAN": 1.56, "HSE06": 1.71, "PBEsol": 1.42}, {"member": "hydroxylated monoclinic HfO₂(-111), with 2.3 terminal OH and 2.3 bridging OH per nm²", "note": "1s of N in aniline, bonded to 2 H and C, and to Hf of the surface; counted from free aniline's N bonded to 2 H and C; its sort is unchecked against measurements", "r²SCAN": -0.45, "HSE06": -0.4, "PBEsol": -0.52}, {"member": "hydroxylated monoclinic HfO₂(-111), with 2.3 terminal OH, 2.3 bridging OH and 2.3 H₂O per nm²", "note": "1s of N in aniline, bonded to 2 H and C, and to Hf of the surface; counted from free aniline's N bonded to 2 H and C; its sort is unchecked against measurements", "r²SCAN": -0.28, "HSE06": -0.2, "PBEsol": -0.34}], "agreement": {"margin": 0.1, "all methods": {"on_each_member's_sign": {"agree": 3, "disagree": 0, "too_close_to_tell": 1}, "on_each_pair's_order": {"agree": 6, "disagree": 0}}, "HSE06 against r²SCAN": {"on_each_member's_sign": {"agree": 4, "disagree": 0}, "on_each_pair's_order": {"agree": 6, "disagree": 0}, "mean_difference": 0.0825, "mean_absolute_difference_as_percent_of_the_mean_size": 13.6, "mean_absolute_difference_in_changes_between_members_as_percent_of_their_mean_size": 5.1}, "PBEsol against r²SCAN": {"on_each_member's_sign": {"agree": 3, "disagree": 0, "too_close_to_tell": 1}, "on_each_pair's_order": {"agree": 6, "disagree": 0}, "mean_difference": -0.08, "mean_absolute_difference_as_percent_of_the_mean_size": 13.2, "mean_absolute_difference_in_changes_between_members_as_percent_of_their_mean_size": 4.3}}}, {"quantity": "C 1s binding energy from the clean face's vacuum level, in eV", "methods_and_checks": ["Plane-wave PAW DFT in VASP 6.6.1, as the difference of total energies with and without a core hole, corrected on a surface for the hole's periodic images. Each functional takes the same structure, which r²SCAN+rVV10 in our DFT code relaxed, mostly from a learned potential's proposal. Each element's binding energies are tied to one measured line, so the functionals' agreement on their size shows little, and it's their changes between members that test them. The runs have a frozen core, and on our test molecules r²SCAN's 2p shifts of Al, Si, P and S were on average 6 to 7% larger than all-electron PySCF's, by up to 0.6 eV, and some metals' were off by as large a share or more. A small shift whose initial- and final-state parts nearly cancel can be off by a larger one. A member with unlike atoms of an element gives the sort that its note names. Unless the quantity names an element, that atom can be of another element from one member to the next, as the one that binds comes first. Outside metals each face has its own zero, its vacuum level, so a change of binding energy between faces includes that of their potentials, and spectra wouldn't show it as it stands. Members can differ in their site and coverage, and their own records have the known errors."], "members": [{"member": "bare monoclinic HfO₂(-111)", "note": "1s of C in aniline, bonded to 2 C and N; its sort is unchecked against measurements", "r²SCAN": 291.3, "HSE06": 291.37, "PBEsol": 291.31}, {"member": "fluorinated monoclinic HfO₂(-111), with 18.3 F per nm²", "note": "1s of C in aniline, bonded to 2 C and N; its sort is unchecked against measurements", "r²SCAN": 292.14, "HSE06": 292.25, "PBEsol": 292.12}, {"member": "hydroxylated monoclinic HfO₂(-111), with 2.3 terminal OH and 2.3 bridging OH per nm²", "note": "1s of C in aniline, bonded to 2 C and N; its sort is unchecked against measurements", "r²SCAN": 291.09, "HSE06": 291.18, "PBEsol": 291.09}, {"member": "hydroxylated monoclinic HfO₂(-111), with 2.3 terminal OH, 2.3 bridging OH and 2.3 H₂O per nm²", "note": "1s of C in aniline, bonded to 2 C and N; its sort is unchecked against measurements", "r²SCAN": 291.02, "HSE06": 291.11, "PBEsol": 291.04}], "agreement": {"margin": 0.1, "all methods": {"on_each_member's_sign": {"agree": 4, "disagree": 0}, "on_each_pair's_order": {"agree": 5, "disagree": 0, "too_close_to_tell": 1}}, "HSE06 against r²SCAN": {"on_each_member's_sign": {"agree": 4, "disagree": 0}, "on_each_pair's_order": {"agree": 5, "disagree": 0, "too_close_to_tell": 1}, "mean_difference": 0.09, "mean_absolute_difference_as_percent_of_the_mean_size": 0.0, "mean_absolute_difference_in_changes_between_members_as_percent_of_their_mean_size": 3.4}, "PBEsol against r²SCAN": {"on_each_member's_sign": {"agree": 4, "disagree": 0}, "on_each_pair's_order": {"agree": 5, "disagree": 0, "too_close_to_tell": 1}, "mean_difference": 0.0025, "mean_absolute_difference_as_percent_of_the_mean_size": 0.0, "mean_absolute_difference_in_changes_between_members_as_percent_of_their_mean_size": 3.6}}}, {"quantity": "shift from free aniline's C bonded to N and 2 C, in eV", "methods_and_checks": ["Plane-wave PAW DFT in VASP 6.6.1, as the difference of total energies with and without a core hole, corrected on a surface for the hole's periodic images. Each functional takes the same structure, which r²SCAN+rVV10 in our DFT code relaxed, mostly from a learned potential's proposal. Each element's binding energies are tied to one measured line, so the functionals' agreement on their size shows little, and it's their changes between members that test them. The runs have a frozen core, and on our test molecules r²SCAN's 2p shifts of Al, Si, P and S were on average 6 to 7% larger than all-electron PySCF's, by up to 0.6 eV, and some metals' were off by as large a share or more. A small shift whose initial- and final-state parts nearly cancel can be off by a larger one. A member with unlike atoms of an element gives the sort that its note names. Unless the quantity names an element, that atom can be of another element from one member to the next, as the one that binds comes first. Outside metals each face has its own zero, its vacuum level, so a change of binding energy between faces includes that of their potentials, and spectra wouldn't show it as it stands. Members can differ in their site and coverage, and their own records have the known errors."], "members": [{"member": "bare monoclinic HfO₂(-111)", "note": "1s of C in aniline, bonded to 2 C and N; counted from free aniline's C bonded to N and 2 C; its sort is unchecked against measurements", "r²SCAN": -0.04, "HSE06": -0.04, "PBEsol": -0.09}, {"member": "fluorinated monoclinic HfO₂(-111), with 18.3 F per nm²", "note": "1s of C in aniline, bonded to 2 C and N; counted from free aniline's C bonded to N and 2 C; its sort is unchecked against measurements", "r²SCAN": 0.81, "HSE06": 0.84, "PBEsol": 0.72}, {"member": "hydroxylated monoclinic HfO₂(-111), with 2.3 terminal OH and 2.3 bridging OH per nm²", "note": "1s of C in aniline, bonded to 2 C and N; counted from free aniline's C bonded to N and 2 C; its sort is unchecked against measurements", "r²SCAN": -0.25, "HSE06": -0.23, "PBEsol": -0.31}, {"member": "hydroxylated monoclinic HfO₂(-111), with 2.3 terminal OH, 2.3 bridging OH and 2.3 H₂O per nm²", "note": "1s of C in aniline, bonded to 2 C and N; counted from free aniline's C bonded to N and 2 C; its sort is unchecked against measurements", "r²SCAN": -0.31, "HSE06": -0.3, "PBEsol": -0.36}], "agreement": {"margin": 0.1, "all methods": {"on_each_member's_sign": {"agree": 3, "disagree": 0, "too_close_to_tell": 1}, "on_each_pair's_order": {"agree": 5, "disagree": 0, "too_close_to_tell": 1}}, "HSE06 against r²SCAN": {"on_each_member's_sign": {"agree": 3, "disagree": 0, "too_close_to_tell": 1}, "on_each_pair's_order": {"agree": 5, "disagree": 0, "too_close_to_tell": 1}, "mean_difference": 0.015, "mean_absolute_difference_as_percent_of_the_mean_size": 4.3, "mean_absolute_difference_in_changes_between_members_as_percent_of_their_mean_size": 2.8}, "PBEsol against r²SCAN": {"on_each_member's_sign": {"agree": 3, "disagree": 0, "too_close_to_tell": 1}, "on_each_pair's_order": {"agree": 5, "disagree": 0, "too_close_to_tell": 1}, "mean_difference": -0.0625, "mean_absolute_difference_as_percent_of_the_mean_size": 17.7, "mean_absolute_difference_in_changes_between_members_as_percent_of_their_mean_size": 3.6}}}, {"quantity": "shift from free aniline's C bonded to H and 2 C, in eV", "methods_and_checks": ["Plane-wave PAW DFT in VASP 6.6.1, as the difference of total energies with and without a core hole, corrected on a surface for the hole's periodic images. Each functional takes the same structure, which r²SCAN+rVV10 in our DFT code relaxed, mostly from a learned potential's proposal. Each element's binding energies are tied to one measured line, so the functionals' agreement on their size shows little, and it's their changes between members that test them. The runs have a frozen core, and on our test molecules r²SCAN's 2p shifts of Al, Si, P and S were on average 6 to 7% larger than all-electron PySCF's, by up to 0.6 eV, and some metals' were off by as large a share or more. A small shift whose initial- and final-state parts nearly cancel can be off by a larger one. A member with unlike atoms of an element gives the sort that its note names. Unless the quantity names an element, that atom can be of another element from one member to the next, as the one that binds comes first. Outside metals each face has its own zero, its vacuum level, so a change of binding energy between faces includes that of their potentials, and spectra wouldn't show it as it stands. Members can differ in their site and coverage, and their own records have the known errors."], "members": [{"member": "bare monoclinic HfO₂(-111)", "note": "1s of C in aniline, bonded to H and 2 C; counted from free aniline's C bonded to H and 2 C (the one at 289.86 eV in r²SCAN, 1.39 and 1.40 Å from its heavy neighbours); its sort is unchecked against measurements. Of its like atoms that share a line, only the one with the hole gives the shift. They differ in the gas, so a step to another member can include a change of atom.", "r²SCAN": 0.13, "HSE06": 0.15, "PBEsol": 0.07}, {"member": "fluorinated monoclinic HfO₂(-111), with 18.3 F per nm²", "note": "1s of C in aniline, bonded to H and 2 C; counted from free aniline's C bonded to H and 2 C (the one at 289.86 eV in r²SCAN, 1.39 and 1.40 Å from its heavy neighbours); its sort is unchecked against measurements. Of its like atoms that share a line, only the one with the hole gives the shift. They differ in the gas, so a step to another member can include a change of atom.", "r²SCAN": 0.9, "HSE06": 0.95, "PBEsol": 0.8}, {"member": "hydroxylated monoclinic HfO₂(-111), with 2.3 terminal OH and 2.3 bridging OH per nm²", "note": "1s of C in aniline, bonded to H and 2 C; counted from free aniline's C bonded to H and 2 C (the one at 289.86 eV in r²SCAN, 1.39 and 1.40 Å from its heavy neighbours); its sort is unchecked against measurements. Of its like atoms that share a line, only the one with the hole gives the shift. They differ in the gas, so a step to another member can include a change of atom.", "r²SCAN": 0.0, "HSE06": 0.03, "PBEsol": -0.09}, {"member": "hydroxylated monoclinic HfO₂(-111), with 2.3 terminal OH, 2.3 bridging OH and 2.3 H₂O per nm²", "note": "1s of C in aniline, bonded to H and 2 C; counted from free aniline's C bonded to H and 2 C (the one at 289.86 eV in r²SCAN, 1.39 and 1.40 Å from its heavy neighbours); its sort is unchecked against measurements. Of its like atoms that share a line, only the one with the hole gives the shift. They differ in the gas, so a step to another member can include a change of atom.", "r²SCAN": -0.02, "HSE06": 0.01, "PBEsol": -0.08}], "agreement": {"margin": 0.1, "all methods": {"on_each_member's_sign": {"agree": 1, "disagree": 0, "too_close_to_tell": 3}, "on_each_pair's_order": {"agree": 5, "disagree": 0, "too_close_to_tell": 1}}, "HSE06 against r²SCAN": {"on_each_member's_sign": {"agree": 2, "disagree": 0, "too_close_to_tell": 2}, "on_each_pair's_order": {"agree": 5, "disagree": 0, "too_close_to_tell": 1}, "mean_difference": 0.0325, "mean_absolute_difference_as_percent_of_the_mean_size": 12.4, "mean_absolute_difference_in_changes_between_members_as_percent_of_their_mean_size": 3.1}, "PBEsol against r²SCAN": {"on_each_member's_sign": {"agree": 1, "disagree": 0, "too_close_to_tell": 3}, "on_each_pair's_order": {"agree": 5, "disagree": 0, "too_close_to_tell": 1}, "mean_difference": -0.0775, "mean_absolute_difference_as_percent_of_the_mean_size": 29.5, "mean_absolute_difference_in_changes_between_members_as_percent_of_their_mean_size": 5.2}}}, {"quantity": "shift from the substrate's own line, of a surface atom that the species has changed, in eV", "methods_and_checks": ["Plane-wave PAW DFT in VASP 6.6.1, as the difference of total energies with and without a core hole, corrected on a surface for the hole's periodic images. Each functional takes the same structure, which r²SCAN+rVV10 in our DFT code relaxed, mostly from a learned potential's proposal. Each element's binding energies are tied to one measured line, so the functionals' agreement on their size shows little, and it's their changes between members that test them. The runs have a frozen core, and on our test molecules r²SCAN's 2p shifts of Al, Si, P and S were on average 6 to 7% larger than all-electron PySCF's, by up to 0.6 eV, and some metals' were off by as large a share or more. A small shift whose initial- and final-state parts nearly cancel can be off by a larger one. A member with unlike atoms of an element gives the sort that its note names. Unless the quantity names an element, that atom can be of another element from one member to the next, as the one that binds comes first. Outside metals each face has its own zero, its vacuum level, so a change of binding energy between faces includes that of their potentials, and spectra wouldn't show it as it stands. Members can differ in their site and coverage, and their own records have the known errors."], "members": [{"member": "bare monoclinic HfO₂(-111)", "note": "4f7/2 of surface Hf bonded to 6 O, and to N of the species; its sort is unchecked against measurements", "r²SCAN": 0.16, "HSE06": 0.18, "PBEsol": 0.14}, {"member": "fluorinated monoclinic HfO₂(-111), with 18.3 F per nm²", "note": "4f7/2 of surface Hf bonded to 3 O and 3 F, and to N of the species; its own record has a doubt; its sort is unchecked against measurements. Its energy was slow to settle, probably as electrons drifted into a level that the hole pulls down, so every functional's value may include some or all of that transfer.", "HSE06": 0.66, "PBEsol": 0.59}, {"member": "hydroxylated monoclinic HfO₂(-111), with 2.3 terminal OH and 2.3 bridging OH per nm²", "note": "4f7/2 of surface Hf bonded to 6 O, and to N of the species; its sort is unchecked against measurements", "r²SCAN": -0.29, "HSE06": -0.3, "PBEsol": -0.28}, {"member": "hydroxylated monoclinic HfO₂(-111), with 2.3 terminal OH, 2.3 bridging OH and 2.3 H₂O per nm²", "note": "4f7/2 of surface Hf bonded to 6 O, and to N of the species; its sort is unchecked against measurements", "r²SCAN": 0.18, "HSE06": 0.2, "PBEsol": 0.17}]}]}